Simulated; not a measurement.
{"material": "amorphous Bi₄₆Al₄₀Te₁₄ oxide", "nominal_atomic_percent": {"Al": 15.56, "Bi": 17.9, "O": 61.09, "Te": 5.45}, "how_its_cells_were_made": "The learned potential PET-MAD-S 1.6 cooled 6 melts of about 101 atoms (starting temperature 3600 to 3900 K) at 80 to 86 K/ps, with its pressure corrected to DFT's, to 45% of their starting temperature, and then to 300 K in a few ps. VASP, in r²SCAN+rVV10 without spin, then relaxed each glass's atoms and volume at 0 K. Springs kept the hot anions from pairing. So fast a quench leaves more disorder than a real glass has, and the composition may really crystallise or unmix.", "cell": "Number 5 of 6. One cell's values scatter about the glass's.", "atoms_in_the_cell": {"Al": 16, "Bi": 18, "O": 61, "Te": 5}, "structure": {"method": "A learned potential's quench, last relaxed in r²SCAN+rVV10 by our DFT code.", "cubic_cell_side_angstrom": 11.417, "positions_angstrom": {"Al": [[3.45, 3.37, 5.36], [5.83, 2.65, 3.4], [1.59, 5.55, 1.98], [7.53, 0.61, 7.88], [1.35, 8.52, 6.18], [6.52, 3.31, 0.13], [6.08, 3.06, 6.43], [1.49, 4.73, 6.45], [9.27, 8.58, 0.66], [2.25, 6.46, 8.63], [8.15, 7.57, 3.68], [0.56, 3.72, 0.13], [1.91, 8.07, 3.13], [6.8, 6.65, 0.87], [11.2, 6.41, 4.5], [0.71, 7.15, 11.4]], "Bi": [[8.9, 4.98, 10.39], [3.83, 8.33, 11.07], [10.36, 7.38, 8.29], [8.9, 1.93, 5.33], [7.18, 11.14, 2.34], [9.24, 1.16, 11.17], [8.24, 5.48, 6.24], [4.51, 6.12, 2.96], [4.21, 10.6, 7.97], [0.17, 2.07, 2.79], [4.65, 6.41, 6.87], [10.37, 10.85, 7.94], [7.41, 9.61, 10.0], [7.42, 8.91, 6.39], [9.46, 4.92, 2.47], [10.22, 10.14, 3.78], [3.58, 3.53, 9.18], [3.48, 3.1, 1.28]], "O": [[1.77, 0.95, 1.52], [3.27, 5.06, 5.97], [2.99, 10.21, 0.39], [10.29, 2.14, 7.65], [8.6, 11.18, 6.68], [9.21, 9.09, 8.74], [6.47, 1.26, 0.13], [9.42, 6.36, 4.19], [6.88, 2.93, 4.8], [9.27, 8.55, 2.41], [7.0, 7.0, 5.2], [0.08, 5.61, 5.98], [5.59, 10.12, 0.07], [3.39, 5.21, 1.35], [5.14, 9.58, 5.77], [8.26, 9.18, 4.53], [1.76, 7.38, 10.01], [8.09, 3.04, 10.63], [2.33, 7.42, 7.14], [11.25, 0.34, 5.4], [9.14, 7.41, 6.6], [0.58, 5.46, 0.38], [4.21, 0.62, 9.69], [4.49, 8.84, 9.05], [11.36, 8.95, 7.12], [4.22, 3.36, 3.79], [4.89, 3.39, 10.8], [2.43, 6.28, 3.44], [1.42, 9.82, 2.76], [4.46, 2.48, 6.47], [10.94, 3.65, 10.01], [10.67, 2.85, 1.05], [7.47, 6.47, 2.47], [10.78, 11.41, 2.02], [7.28, 2.2, 7.31], [8.73, 0.42, 3.77], [1.47, 3.66, 1.92], [6.95, 5.15, 11.37], [8.46, 0.26, 9.33], [5.71, 0.9, 3.19], [3.62, 8.39, 3.68], [6.24, 3.4, 1.89], [1.64, 7.51, 1.43], [8.54, 5.69, 8.47], [2.17, 10.03, 5.73], [9.73, 3.33, 3.78], [1.5, 0.51, 7.6], [3.93, 5.8, 8.83], [0.72, 7.94, 4.56], [11.16, 0.95, 10.01], [8.79, 10.2, 0.11], [6.25, 10.9, 8.04], [0.03, 5.63, 2.95], [5.95, 9.54, 3.13], [6.09, 4.79, 6.84], [1.72, 3.11, 5.71], [5.18, 7.23, 1.21], [2.17, 3.25, 10.83], [7.84, 7.75, 11.39], [1.54, 4.9, 8.21], [10.62, 7.93, 11.23]], "Te": [[4.42, 10.06, 4.1], [1.67, 0.49, 5.76], [4.72, 0.39, 0.07], [0.29, 2.37, 8.8], [1.12, 10.66, 1.07]]}}, "density": {"method": "The volume that VASP's r²SCAN+rVV10 gave after the learned potential's quench.", "known_error": "It was 4% from the measured density (root mean square) in 45 oxide glasses and dense films.", "g_per_cm3": 6.48}, "thermal_conductivity": {"method": "Calculated by the harmonic theory of Allen and Feldman, in r²SCAN+rVV10 without spin, by our plane-wave PAW DFT code. That relaxed the cell's atoms again at its volume, to 0.003 eV/Å, and found its force constants by perturbation theory, at 500 eV and Γ. They were interpolated to 4×4×4 wavevectors, with the long-ranged forces of the Born charges. A mode's diffusivity sums its couplings to the others by the heat flux, and we gave that sum's delta function a Gaussian's standard deviation of 1.1 meV, which is four spacings of the lower half of the modes. The modes have Bose–Einstein statistics, and the structure is frozen at every temperature. Anharmonicity, the long free paths of sound waves, any electrons' heat and a film's interfaces are left out.", "known_error": "It usually reads low, and it failed its check on films. For about 55 bulk oxide glasses at room temperature, it gave a median 0.8 of the measured value, and 0.65 to 1.1 for eight in ten. About a quarter of those were measured as diffusivities, which we multiplied by our own heat capacities. For 19 oxide and nitride films the median was 0.8 too, but that range was 0.5 to 1.6, and it predicted the changes between one laboratory's films no better than assuming none. In–Zn and In–Ga–Zn oxides read 0.45 to 0.75, and no oxide of Hf or Zr could be checked. Other temperatures are nearly unchecked, and the cold values can be much lower still, as Si₃N₄'s was at 100 K.", "at_300_k_w_per_m_k": 0.565, "along_x_y_and_z_at_300_k_w_per_m_k": [0.536, 0.555, 0.603], "by_temperature_w_per_m_k": {"100 K": 0.285, "150 K": 0.394, "200 K": 0.471, "250 K": 0.526, "300 K": 0.565, "400 K": 0.613, "500 K": 0.639, "600 K": 0.655}}, "dielectric_response": {"method": "Perturbation theory in r²SCAN+rVV10 by our DFT code, on a shifted 2×2×2 mesh, with the ions' part from the harmonic modes at Γ. One soft mode can dominate that part in a cell.", "known_error": "These weren't themselves checked against measurements. In 356 oxide cells both constants were a median 2% above those of a method in VASP, whose static constant erred by about 25% against measured oxides. That one was 1.6 to 1.8 times too high for five of nine films with much La or Zr, and only 0.4 to 0.6 of the four highest measured constants, those of Nb₂O₅, SrTa₂O₆, LaLuO₃ and a bismuth borate.", "electronic_dielectric_constant": 4.32, "static_dielectric_constant": 19.1, "mean_born_charges_e": {"Al": 2.85, "Bi": 4.02, "O": -2.24, "Te": 3.71}}, "run_times": ["r²SCAN+rVV10 relaxation, perturbation theory with a field and Allen–Feldman sums in our DFT code (100 atoms): 544 s on 16 vCPUs (AMD EPYC)."]}